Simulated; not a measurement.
{"formula": "Na3Ca2PaO6", "space_group": "C2/m", "property": "electric field gradients and quadrupole couplings", "method": {"name": "r²SCAN", "program": "dft", "known_error": "In our tests on 74 crystals, 83 quadrupole couplings of various elements lay typically 10% from the measured ones, and within 25% four times in five, though small ones can be far off."}, "notes": ["The gradients are for atoms at rest. Vzz is the tensor's principal value of largest size. A coupling is the size of eQVzz/h, for the isotope's tabulated quadrupole moment Q (Stone, IAEA, INDC(NDS)-0833, 2021). A site's number counts its element's sites in the structure's order. The gradients are calculated with harder PAW data than usual, which can change the gradients at elements other than Pa by about a tenth.", "Spin–orbit coupling is left out, which can move the gradients at and beside Pa. In our tests it moved some heavy elements' by next to nothing, and Bi's in Bi₂Se₃ by over half.", "The remaining notes are on the crystal's structure and ground state.", "Few compounds of Pa have been made, so a missing competing phase is likelier than usual.", "Where empty 5f levels set the gap, that in r²SCAN can be far narrower than a hybrid functional's, and we haven't tested it against measurement.", "With spin–orbit coupling a gap in r²SCAN is usually too narrow, so it needn't be nearer the real one than the gap without."], "values": {"sites": {"Na1": {"Vzz_1e21_V_per_m2": 0.88, "asymmetry": 0.66, "isotope": "23Na", "quadrupole_coupling_size_MHz": 2.21, "highest_NQR_line_MHz": 1.18}, "Na2": {"Vzz_1e21_V_per_m2": -0.45, "asymmetry": 0.3, "isotope": "23Na", "quadrupole_coupling_size_MHz": 1.13, "highest_NQR_line_MHz": 0.572}, "Ca": {"Vzz_1e21_V_per_m2": 2.36, "asymmetry": 0.07, "isotope": "43Ca", "quadrupole_coupling_size_MHz": 2.33, "highest_NQR_line_MHz": 0.499}, "Pa": {"Vzz_1e21_V_per_m2": 29.8, "asymmetry": 0.11, "Vzz_axis": "at 58° to its shortest bond (to O)"}, "O1": {"Vzz_1e21_V_per_m2": -0.66, "asymmetry": 0.24, "isotope": "17O", "quadrupole_coupling_size_MHz": 0.41, "highest_NQR_line_MHz": 0.121}, "O2": {"Vzz_1e21_V_per_m2": -0.62, "asymmetry": 0.19, "isotope": "17O", "quadrupole_coupling_size_MHz": 0.383, "highest_NQR_line_MHz": 0.114}}}, "structure": {"cell": {"a": 5.944, "b": 10.291, "c": 5.83, "beta": 109.97}, "sites": [["Na", "2a", 0, 0, 0], ["Na", "4g", 0, 0.3283, 0], ["Ca", "4h", 0, 0.1665, 0.5], ["Pa", "2d", 0, 0.5, 0.5], ["O", "4i", 0.2609, 0, 0.7131], ["O", "8j", 0.2284, 0.344, 0.7179]], "relaxed_in": "r²SCAN", "starting_structure": "a calculated one from the Alexandria database"}, "ground_state": {"method": "r²SCAN", "program": "dft", "energy_above_hull_meV_per_atom": 0, "magnetic_order": "none"}, "run_times": {"this_property": ["r²SCAN single point with electric field gradients (12 atoms, 294 k-points, 800 eV cutoff): 26 s on 4 vCPUs (AMD EPYC)."]}}